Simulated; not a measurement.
{"formula": "C32H30CoN2O10", "space_group": "P-1", "property": "effective masses", "method": {"name": "r²SCAN+rVV10 without spin–orbit coupling or phonons, as the bare bands' conductivity masses, averaged over each edge's carriers at 300 K", "program": "The DFT code and BoltzTraP2 26.3.1"}, "notes": ["A carrier's mass is the harmonic mean over directions.", "The distance to the next band is the least at one k-point, among the states within 0.1 eV of the edge.", "A density-of-states mass is that of one band with both spins which would hold as many carriers.", "The moments are held in their order, which a real crystal may have lost at 300 K. Another order, even of nearly the same energy, can halve or double a heavy mass.", "Values are capped at 50 mₑ. A heavier mass is only rough, and the interpolation's noise can make it far too light.", "Coordinates of k are in the reciprocal axes of the conventional cell.", "The remaining notes are on the crystal's structure and ground state.", "Without a U, the gap in r²SCAN+rVV10 of a compound with moments on an open d shell can be several times too narrow.", "r²SCAN+rVV10 can choose the wrong magnetic order, or give one to a crystal that really has none."], "caution": "Some of these results are doubtful; see the notes after them.", "structure": {"cell": {"a": 5.332, "b": 10.142, "c": 13.512, "alpha": 94.15, "beta": 100.11, "gamma": 99.21}, "sites": [["N", "2i", 0.0265, 0.9715, 0.8412], ["H", "2i", 0.0555, 0.5132, 0.1623], ["H", "2i", 0.0617, 0.6572, 0.5907], ["H", "2i", 0.1167, 0.1498, 0.5172], ["H", "2i", 0.2171, 0.9168, 0.5073], ["H", "2i", 0.1687, 0.7311, 0.773], ["H", "2i", 0.2575, 0.4723, 0.5197], ["H", "2i", 0.2765, 0.2179, 0.007], ["H", "2i", 0.3459, 0.133, 0.1943], ["H", "2i", 0.3585, 0.165, 0.3793], ["H", "2i", 0.3268, 0.5643, 0.0371], ["H", "2i", 0.4051, 0.0702, 0.859], ["H", "2i", 0.4181, 0.0571, 0.6776], ["H", "2i", 0.5107, 0.7062, 0.1163], ["H", "2i", 0.5072, 0.1344, 0.0067], ["H", "2i", 0.5095, 0.3666, 0.1127], ["Co", "1a", 0, 0, 0], ["C", "2i", 0.0293, 0.9448, 0.6327], ["C", "2i", 0.0295, 0.9347, 0.5218], ["C", "2i", 0.1177, 0.7243, 0.05], ["C", "2i", 0.1806, 0.093, 0.2259], ["C", "2i", 0.1863, 0.1096, 0.3291], ["C", "2i", 0.196, 0.6095, 0.6396], ["C", "2i", 0.2358, 0.0221, 0.8044], ["C", "2i", 0.2436, 0.0127, 0.7024], ["C", "2i", 0.2473, 0.5759, 0.1844], ["C", "2i", 0.2598, 0.6528, 0.7429], ["C", "2i", 0.319, 0.6444, 0.0949], ["C", "2i", 0.3057, 0.5075, 0.5994], ["C", "2i", 0.381, 0.6586, 0.3538], ["C", "2i", 0.4457, 0.5003, 0.2332], ["C", "2i", 0.4399, 0.5984, 0.8078], ["C", "2i", 0.4834, 0.4532, 0.665], ["O", "2i", 0.1155, 0.3289, 0.9647], ["O", "2i", 0.2012, 0.842, 0.0286], ["O", "2i", 0.2286, 0.6754, 0.265], ["O", "2i", 0.3433, 0.1363, 0.0306], ["O", "2i", 0.3946, 0.7306, 0.4306]], "relaxed_in": "r²SCAN+rVV10", "starting_structure": "a measured one from the Crystallography Open Database"}, "values": {"electron_mass_mₑ": "over 50", "electron_masses_by_direction_mₑ": {"along c": "over 50", "at 23° from a": "over 50", "at 9° from [110]": "over 50"}, "electron_density_of_states_mass_mₑ": 11, "effective_density_of_conduction_states_at_300_K_per_cm3": 9.7e+20, "conduction_bottom_at": "zone-boundary point k = (−0.5, 0.5, 0.5)", "distance_to_the_next_conduction_band_of_its_spin_eV": 0.4, "distance_to_the_conduction_bottom_of_the_other_spin_eV": 0.41, "hole_mass_mₑ": 36, "hole_masses_by_direction_mₑ": {"at 4° from a": 16, "at 10° from the normal to the ab plane": "over 50", "at 3° from the normal to the ac plane": "over 50"}, "hole_density_of_states_mass_mₑ": 6.3, "effective_density_of_valence_states_at_300_K_per_cm3": 4e+20, "valence_top_at": "zone-boundary point k = (0, 0.5, 0)", "distance_to_the_next_valence_band_of_its_spin_eV": 0.02, "distance_to_the_valence_top_of_the_other_spin_eV": 0.54}, "ground_state": {"method": "r²SCAN+rVV10", "program": "dft", "energy_above_hull_meV_per_atom": 169, "magnetic_order": "ferromagnetic", "kind_of_order_is_decided_in_this_method": false}, "notes_on_the_results": {"notes": ["Electrons, whose edge lies at the zone-boundary point k = (−0.5, 0.5, 0.5): 110 mₑ along c, 920 at 23° from a and 3100 at 9° from [110], with a harmonic mean of 280. Their density-of-states mass, that of one band with both spins which would hold as many carriers as all their valleys do, is 11.4 mₑ. At the edge's own wavevector, the next band of its spin lies 0.48 eV higher. Among the states within 0.1 eV of the edge, that vertical distance falls to about 0.40 eV. The other spin's edge lies about 0.41 eV higher.", "Holes, whose edge lies at the zone-boundary point k = (0, 0.5, 0): 15.9 mₑ at 4° from a, 60 at 10° from the normal to the ab plane and 210 at 3° from the normal to the ac plane, with a harmonic mean of 35.7. Their density-of-states mass, that of one band with both spins which would hold as many carriers as all their valleys do, is 6.35 mₑ. At the edge's own wavevector, the next band of its spin lies 0.16 eV lower. Among the states within 0.1 eV of the edge, that vertical distance falls to about 0.02 eV. The other spin's edge lies about 0.54 eV lower.", "HSE06 puts the conduction bottom at zone-boundary point k = (0, 0.5, 0), so the electrons' masses may differ from these.", "The gap of these bands, 1.79 eV, is well under HSE06's, 4.06, but HSE06 can overstate the gaps of such compounds, so either may be the nearer.", "The remaining notes are on the crystal's structure and ground state.", "Its volume ends 6% smaller than in the measured structure from which it began. The calculation leaves out thermal and zero-point expansion.", "The magnetic order is undecided, since the lowest states are too close to rank with confidence."], "on_the_method": {"known_error": "We have no test on magnets or on bands as narrow as its electrons' and holes', whose masses depend strongly on the functional, and whose real carriers often hop as small polarons."}}, "run_times": {"this_property": ["r²SCAN+rVV10 single point with band energies, 4 runs (75 atoms, 72 k-points, spin-polarised): from 86 s (bands at 40 k-points) to 4.2 min (bands at 320 k-points) on 16 vCPUs (AMD EPYC), summing to 11 min.", "BoltzTraP2, band interpolation and Boltzmann transport (75 atoms, 7 bands, 50 irreducible k-points): 3 s on 4 vCPUs (AMD EPYC).", "Together these used 3.0 vCPU-hours."]}}